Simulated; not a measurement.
{"formula": "BiVO4", "space_group": "I4_1/amd", "property": "the elastic constants, and the bulk, shear and Young's moduli", "method": {"name": "small strains, starting from the crystal as relaxed in optB86b-vdW", "program": "VASP 6.6.1", "run_in": "optB86b-vdW", "as_run": ["VASP strained the relaxed crystal, in optB86b-vdW."], "in_general": "The cell is strained slightly along each independent direction, its atoms are relaxed, and the elastic constants are read from the stresses, in the ground state's own method and magnetic order. The moduli are Hill's means for a dense polycrystal at 0 K. They say how a perfect crystal gives at first, and nothing of when it yields or breaks. Our DFT code, VASP or ABINIT gives the forces and stresses, and our own scripts fit the constants to them. Outside our DFT code they also relax the atoms, and they correct VASP's stress for its cutoff."}, "notes": ["VASP strained the relaxed crystal, in optB86b-vdW."], "caution": "Some of these results are doubtful; see the notes after them.", "values": {"bulk_modulus_in_GPa": 120, "shear_modulus_in_GPa": 36, "Young's_modulus_in_GPa": 97}, "structure": {"origin_choice": 2, "cell": {"a": 7.326, "c": 6.458}, "sites": [["Bi", "4a", 0, 0.75, 0.125], ["V", "4b", 0, 0.25, 0.375], ["O", "16h", 0, 0.0684, 0.2059]], "relaxed_in": "optB86b-vdW", "starting_structure": "a measured one from the Crystallography Open Database"}, "notes_on_the_results": {"notes": ["Elastic constants in GPa (atoms relaxed under strains of about 1%, x along a and y in the plane of a and b): C₁₁ = 201, C₁₂ = 43.7, C₁₃ = 86.3, C₃₃ = 270, C₄₄ = 35.2, C₆₆ = 8.6.", "A polycrystal, by Hill's mean: bulk modulus 120 GPa, shear modulus 35.6 GPa, Young's modulus 97.2 GPa, Poisson's ratio 0.36. The crystal is so anisotropic that the mean is only a rough guide, since Reuss's and Voigt's bounds put the shear modulus between 25.0 and 46.2 GPa."]}, "run_times": {"this_calculation": ["The learned potential PET-OMat, finite-difference Hessian to precondition DFT's relaxation, 4 runs (12 atoms): 9 to 10 s each on 4 vCPUs (AMD EPYC), summing to 39 s.", "VASP, optB86b-vdW relaxation in a fixed cell for the elastic constants, 4 runs (12 atoms, 5×5×5 k-mesh): from 3.7 min to 5.5 min (both of those: 3 steps) on 16 vCPUs, summing to 18 min.", "Together these used 4.8 vCPU-hours."]}}